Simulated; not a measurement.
{"material": "amorphous SiO₂/largely crystalline HfO₂ with an oxide layer of 50% Al and 50% Ra", "family": "dipole layers between amorphous silica and largely crystalline hafnia", "design": {"dopant": "Ra", "codopant": "Al", "share": 50}, "added_cations_1e14_per_cm2": {"Al": 3.63, "Ra": 3.63}, "method": "Learned potentials made this structure. NEP89 quenched the two films, and PET-MAD relaxed them, and then, with every mass set to 25 u, melted the middle of the stack at 5000 K, held it at 3200 K for 4.5 ps, cooled it to 1400 K in 9 ps and then to 100 K, and relaxed it. r²SCAN at 500 eV (PAW, Γ point, dipole correction) then relaxed it for up to 12 steps, towards 0.12 eV/Å. Atoms tagged 0 stayed where the potentials put them, and those tagged 2 moved as one body. The undoped stacks' and crystalline oxides' values were calculated beforehand in the DFT code, with the same PAW files. A threshold shift is the vacuum step of a blank, which is the same stack with a layer of HfO₂, less this stack's.", "check_against_measurements": "This method missed its check: for six elements, differences between mean shifts were 0.32 V off, where 0.25 was allowed and predicting no change gives 0.44. That supports a large change's direction, and not its size. The other quantities are unchecked. Measured with Al alone, in other stacks: +40 mV for each 10¹⁴/cm² (Suarez-Segovia et al., IEEE Electron Device Letters), and +0.12 V for 0.56 nm of its oxide (Zheng et al., IEEE Transactions on Electron Devices, 2022). No measured shift was compared for Ra.", "limits": "There is no silicon channel, gate metal or fixed charge, and the layer was put at the interface by hand. The potentials have no explicit long-range electrostatics. PET-MAD's energies favour large dipoles more than r²SCAN's do, so it probably exaggerates differences between layers. The slab's free faces can set its gap. The melt's height is fixed by an assumed volume for each oxide, which the added thickness mostly repeats.", "note": "This is one small glass. Its step scatters from glass to glass by 0.6 to 1.2 V, depending on the layer, so only the mean of many is a prediction. A state's shares are as the DFT code divides it among the atoms, and another division would give other shares.", "zero_of_the_shifts": "The blank only adds HfO₂ to HfO₂, which should shift nothing, yet its vacuum step lies 0.26 ± 0.05 V from that of the stack with no layer, for an unknown cause. So the zero of these shifts is unsure by about that much, and those from the blank were mostly more negative than the measured ones.", "threshold_shift_of_all_cells_V": {"mean": -0.494, "standard_error": 0.077, "cells": 127, "mean_from_the_stack_with_no_layer": -0.227}, "r2SCAN": {"vacuum_step_hafnia_less_silica_eV": -1.812, "slab_gap_eV": 3.718, "highest_filled_state_shares": {"Si": 0.04, "O": 0.95, "Hf": 0.0, "Ra": 0.01, "Al": 0.0}, "lowest_empty_state_shares": {"Si": 0.0, "O": 0.39, "Hf": 0.61, "Ra": 0.0, "Al": 0.0}, "threshold_shift_V": 0.029, "largest_force_left_eV_per_angstrom": 0.091, "dopants": {"Al": {"effective_coordination_number": 3.92, "oxygen_bond_angstrom": 1.77, "share_of_its_oxygens_on_Si": 0.31, "share_of_its_oxygens_on_Hf": 0.46}, "Ra": {"effective_coordination_number": 6.61, "oxygen_bond_angstrom": 2.857, "share_of_its_oxygens_on_Si": 0.44, "share_of_its_oxygens_on_Hf": 0.48}}, "Si_O_Si_bridges": 43, "oxygens_on_one_Si": 10, "O_O_bonds": 0}, "structure_from_the_learned_potentials": {"cell_angstrom": [10.5, 10.5, 30.0], "elements": "Si Si Si O O Si O Si O O O O O Si O Si O Si O O O Si O O Si O O O O O Si Si Si O Si Si O Si O O O O Si O Si O O O O O Si Si O O O Si Si O O O Si O O Si O O O O O O O O O O Hf O Hf Hf Hf O O Hf O O O O O O Hf Hf O Hf Hf O O Hf Hf O O Hf Hf Hf O O O Hf O Hf O Hf Hf O O O O O Hf O O Hf O O O O O O O O O O Hf O O O O O Hf O O Hf O O O Hf O O O Ra Al O Al O Ra O Ra O Al Ra O O Al O", "tags": "011111111000010101011101111100100011001111100111110000000001000010010111211122221121122112212122121221212111221211121122111121211211222121222221111111111111111111", "positions_angstrom": [[6.223, 4.49, 6.842], [5.647, 4.6, 9.754], [9.358, 1.607, 10.899], [4.564, 2.232, 13.195], [10.278, 8.559, 11.171], [2.677, 4.65, 10.336], [1.225, 4.67, 9.603], [2.306, 6.962, 16.109], [6.543, 3.64, 19.302], [4.187, 0.811, 6.191], [7.568, 8.087, 6.293], [6.368, 3.982, 8.37], [7.666, 4.291, 6.094], [5.383, 7.3, 15.721], [9.73, 7.758, 7.774], [4.469, 2.552, 11.605], [4.166, 2.169, 8.386], [9.349, 0.386, 13.796], [9.373, 4.705, 8.028], [10.5, 0.869, 14.812], [6.323, 8.48, 16.373], [1.664, 7.127, 13.856], [4.89, 8.663, 6.646], [0.213, 6.927, 13.21], [9.661, 8.011, 12.519], [4.061, 4.954, 9.455], [8.24, 7.293, 12.435], [9.401, 1.453, 12.535], [3.679, 10.112, 8.485], [10.27, 10.38, 7.502], [7.273, 10.277, 9.744], [9.988, 9.17, 8.516], [6.169, 7.696, 7.102], [6.127, 0.39, 8.667], [5.963, 7.713, 10.225], [3.687, 6.793, 11.905], [9.416, 6.224, 5.745], [9.2, 7.764, 6.24], [9.62, 3.124, 10.282], [2.879, 7.733, 12.978], [2.068, 9.986, 11.565], [4.461, 7.741, 10.824], [0.855, 9.717, 10.637], [8.571, 9.499, 9.193], [10.389, 3.931, 9.041], [6.6, 9.133, 10.776], [7.861, 1.091, 10.5], [6.382, 6.037, 10.461], [3.045, 3.311, 11.206], [7.873, 0.3, 14.426], [9.216, 4.729, 6.398], [3.746, 9.859, 6.865], [6.428, 7.874, 8.726], [5.076, 3.48, 6.236], [2.205, 9.547, 6.324], [0.645, 10.102, 6.169], [0.906, 2.618, 6.499], [0.977, 9.071, 9.136], [0.717, 1.18, 5.697], [5.681, 3.509, 10.969], [3.995, 2.358, 6.765], [5.842, 6.102, 6.804], [2.51, 2.918, 6.373], [4.596, 0.791, 9.148], [4.512, 1.137, 10.739], [0.59, 2.769, 8.119], [10.373, 3.712, 5.822], [0.005, 0.611, 10.37], [10.183, 8.895, 5.474], [5.821, 7.476, 14.166], [5.302, 0.35, 15.391], [2.468, 5.958, 11.269], [9.777, 4.722, 22.704], [4.537, 8.502, 20.13], [6.644, 6.176, 12.932], [4.556, 6.09, 20.932], [1.028, 0.587, 22.997], [6.277, 8.496, 24.094], [2.773, 3.249, 24.097], [6.277, 9.97, 22.705], [9.408, 3.729, 19.284], [10.052, 2.272, 20.451], [6.276, 1.997, 22.512], [1.271, 3.424, 20.243], [6.172, 6.221, 18.901], [4.525, 1.952, 24.47], [1.027, 1.958, 24.47], [4.499, 3.403, 20.843], [6.118, 1.999, 20.427], [9.776, 3.251, 24.097], [2.778, 9.972, 22.711], [9.779, 7.498, 20.386], [6.274, 3.248, 24.096], [7.424, 4.998, 14.192], [1.027, 7.206, 24.47], [9.78, 8.5, 24.098], [4.67, 4.754, 19.367], [2.777, 2.0, 22.511], [9.866, 8.924, 18.772], [4.526, 0.586, 22.996], [4.524, 5.834, 22.99], [8.185, 10.329, 19.026], [6.28, 7.246, 22.508], [5.56, 5.79, 16.199], [8.023, 1.953, 24.468], [1.009, 10.012, 19.268], [9.689, 6.261, 18.733], [2.9, 2.174, 20.339], [8.028, 7.203, 24.463], [1.026, 5.839, 22.994], [6.171, 7.488, 20.469], [1.023, 4.4, 24.523], [1.127, 3.552, 17.404], [8.049, 4.896, 16.942], [2.262, 1.077, 18.492], [4.525, 4.394, 24.518], [0.934, 5.014, 18.798], [0.895, 6.138, 20.712], [9.783, 2.002, 22.513], [2.777, 8.498, 24.096], [8.027, 10.265, 17.036], [1.124, 0.883, 20.864], [1.498, 8.157, 15.187], [8.103, 1.191, 20.794], [8.025, 4.395, 24.519], [0.988, 8.667, 20.793], [9.779, 9.972, 22.71], [8.068, 6.122, 20.827], [9.906, 0.99, 18.882], [6.276, 4.719, 22.704], [2.743, 7.453, 20.308], [1.301, 6.444, 17.217], [4.528, 7.201, 24.463], [2.775, 7.249, 22.51], [9.787, 7.252, 22.511], [4.446, 0.845, 20.808], [8.025, 5.834, 22.992], [3.318, 2.095, 15.83], [2.774, 4.722, 22.708], [8.026, 0.584, 22.997], [4.529, 9.642, 24.521], [8.025, 9.644, 24.522], [1.029, 9.648, 24.527], [7.944, 5.078, 18.933], [6.397, 0.73, 18.925], [2.878, 5.756, 19.086], [2.248, 5.924, 14.8], [9.253, 2.388, 16.484], [6.858, 10.131, 15.68], [9.701, 9.289, 13.529], [6.738, 4.592, 15.759], [2.328, 8.663, 18.67], [2.438, 0.183, 13.876], [3.669, 3.157, 18.532], [4.391, 9.996, 17.837], [7.792, 8.697, 20.189], [4.922, 2.045, 15.009], [9.282, 7.618, 16.332], [3.813, 7.607, 16.247], [6.196, 2.974, 15.718], [2.547, 2.514, 17.32], [4.715, 5.748, 12.537]]}, "structure_after_r2SCAN": {"cell_angstrom": [10.5, 10.5, 30.0], "elements": "Si Si Si O O Si O Si O O O O O Si O Si O Si O O O Si O O Si O O O O O Si Si Si O Si Si O Si O O O O Si O Si O O O O O Si Si O O O Si Si O O O Si O O Si O O O O O O O O O O Hf O Hf Hf Hf O O Hf O O O O O O Hf Hf O Hf Hf O O Hf Hf O O Hf Hf Hf O O O Hf O Hf O Hf Hf O O O O O Hf O O Hf O O O O O O O O O O Hf O O O O O Hf O O Hf O O O Hf O O O Ra Al O Al O Ra O Ra O Al Ra O O Al O", "tags": "011111111000010101011101111100100011001111100111110000000001000010010111211122221121122112212122121221212111221211121122111121211211222121222221111111111111111111", "positions_angstrom": [[6.223, 4.49, 6.842], [5.655, 4.657, 9.736], [9.386, 1.639, 10.861], [4.584, 2.453, 13.173], [10.377, 8.74, 11.296], [2.689, 4.685, 10.292], [1.23, 4.685, 9.577], [2.422, 7.482, 16.117], [6.665, 4.441, 19.429], [4.187, 0.811, 6.191], [7.568, 8.087, 6.293], [6.368, 3.982, 8.37], [7.666, 4.291, 6.094], [5.466, 7.797, 15.735], [9.73, 7.758, 7.774], [4.5, 2.635, 11.566], [4.166, 2.169, 8.386], [9.414, 0.599, 13.82], [9.373, 4.705, 8.028], [10.591, 1.017, 14.825], [6.464, 8.968, 16.287], [1.675, 7.39, 13.892], [4.89, 8.663, 6.646], [0.182, 7.136, 13.368], [9.648, 8.184, 12.583], [4.071, 4.998, 9.413], [8.263, 7.435, 12.347], [9.528, 1.54, 12.483], [3.679, 10.112, 8.485], [10.27, 10.38, 7.502], [7.277, 10.289, 9.748], [9.988, 9.17, 8.516], [6.169, 7.696, 7.102], [6.127, 0.39, 8.667], [5.938, 7.74, 10.21], [3.655, 6.868, 11.886], [9.416, 6.224, 5.745], [9.2, 7.764, 6.24], [9.601, 3.164, 10.267], [2.813, 7.871, 12.867], [2.159, 10.194, 11.462], [4.428, 7.779, 10.771], [0.92, 9.83, 10.601], [8.571, 9.499, 9.193], [10.389, 3.931, 9.041], [6.572, 9.16, 10.769], [7.884, 1.087, 10.518], [6.358, 6.083, 10.451], [3.062, 3.343, 11.146], [7.953, 0.766, 14.458], [9.216, 4.729, 6.398], [3.746, 9.859, 6.865], [6.428, 7.874, 8.726], [5.076, 3.48, 6.236], [2.205, 9.547, 6.324], [0.645, 10.102, 6.169], [0.906, 2.618, 6.499], [0.977, 9.071, 9.136], [0.717, 1.18, 5.697], [5.703, 3.578, 10.944], [3.995, 2.358, 6.765], [5.842, 6.102, 6.804], [2.51, 2.918, 6.373], [4.596, 0.791, 9.148], [4.565, 1.194, 10.738], [0.59, 2.769, 8.119], [10.373, 3.712, 5.822], [0.018, 0.675, 10.259], [10.183, 8.895, 5.474], [5.784, 7.82, 14.143], [5.342, 0.808, 15.362], [2.484, 5.967, 11.256], [9.887, 5.568, 22.766], [4.646, 9.267, 20.189], [6.623, 6.465, 12.984], [4.689, 6.871, 20.995], [1.138, 1.433, 23.059], [6.387, 9.341, 24.156], [2.883, 4.094, 24.158], [6.387, 10.815, 22.767], [9.551, 4.565, 19.407], [10.15, 3.042, 20.485], [6.387, 2.842, 22.573], [1.392, 4.192, 20.313], [6.297, 6.999, 18.941], [4.635, 2.798, 24.531], [1.137, 2.803, 24.531], [4.583, 4.199, 20.89], [6.227, 2.785, 20.484], [9.887, 4.096, 24.158], [2.888, 10.818, 22.772], [9.873, 8.269, 20.422], [6.384, 4.093, 24.158], [7.421, 5.383, 14.283], [1.137, 8.051, 24.532], [9.89, 9.346, 24.16], [4.777, 5.532, 19.414], [2.887, 2.845, 22.573], [9.978, 9.714, 18.85], [4.637, 1.431, 23.058], [4.635, 6.679, 23.052], [8.28, 11.115, 19.049], [6.39, 8.091, 22.569], [5.603, 6.307, 16.32], [8.133, 2.798, 24.529], [1.12, 10.783, 19.348], [9.766, 7.043, 18.759], [3.012, 2.956, 20.375], [8.138, 8.048, 24.525], [1.136, 6.684, 23.055], [6.286, 8.256, 20.515], [1.133, 5.245, 24.585], [1.254, 4.262, 17.474], [8.096, 5.387, 16.998], [2.389, 1.832, 18.59], [4.635, 5.239, 24.579], [1.013, 5.734, 18.854], [0.981, 6.936, 20.764], [9.893, 2.847, 22.575], [2.888, 9.343, 24.158], [8.003, 10.896, 17.103], [1.221, 1.674, 20.936], [1.592, 8.57, 15.096], [8.221, 1.985, 20.87], [8.135, 5.24, 24.581], [1.104, 9.46, 20.874], [9.889, 10.818, 22.771], [8.175, 6.937, 20.894], [9.998, 1.782, 18.9], [6.386, 5.565, 22.766], [2.851, 8.237, 20.35], [1.415, 7.124, 17.28], [4.638, 8.046, 24.525], [2.886, 8.095, 22.571], [9.898, 8.097, 22.572], [4.553, 1.644, 20.895], [8.136, 6.68, 23.054], [3.381, 2.601, 15.913], [2.884, 5.567, 22.77], [8.137, 1.429, 23.058], [4.639, 10.488, 24.583], [8.136, 10.49, 24.584], [1.139, 10.493, 24.588], [8.054, 5.832, 18.927], [6.509, 1.541, 18.992], [2.973, 6.508, 19.182], [2.334, 6.307, 14.933], [9.452, 2.976, 16.291], [6.907, 10.647, 15.69], [9.518, 9.452, 13.607], [6.746, 5.063, 15.874], [2.412, 9.414, 18.726], [2.644, 0.419, 13.8], [3.798, 3.924, 18.561], [4.508, 10.729, 17.86], [7.875, 9.496, 20.219], [4.935, 2.497, 15.014], [9.51, 8.447, 16.398], [3.901, 8.176, 16.233], [6.176, 3.456, 15.754], [2.678, 3.22, 17.371], [4.718, 5.918, 12.607]]}, "run_times": ["melt and quench of 2 cells with the learned potential PET-MAD, 64 runs (162 atoms): 1,942 to 4,843 s each on 4 vCPUs (AMD EPYC, Intel Xeon).", "r²SCAN relaxation, 128 runs (162 atoms): 213 to 3,487 s each on 16 vCPUs (AMD EPYC, Intel Xeon).", "HSE06 single point, 4 runs (162 atoms): 489 to 642 s each on 16 vCPUs (AMD EPYC)."]}